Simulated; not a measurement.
{"formula": "Cs3BiO4", "space_group": "Imm2", "property": "refractive index and optical absorption", "method": {"name": "r²SCAN+rVV10 by independent particles, moved to HSE06's gap, without excitons, local fields, phonons or spin–orbit coupling", "program": "dft", "known_error": "In our tests on 54 crystals with direct gaps over 1.2 eV, it missed the refractive index measured below the gap by 3% on average, while Abbe numbers were about a quarter too high, and absorption near the edge was often only half the measured."}, "notes": ["If p, d or f levels of Bi form a band edge, spin–orbit coupling mixes them, which can brighten a weak or forbidden transition, though not one that parity forbids.", "The onsets share the error of HSE06's gap. In our tests on 150 semiconductors to which it gave 1 to 4 eV, HSE06 missed the measured gap by 0.3 eV on average, and was up to about 1 eV too narrow in ionic ones.", "The remaining notes are on the crystal's structure and ground state.", "The gap in r²SCAN+rVV10 is typically 20 to 30% too narrow, by our tests."], "caution": "The crystal's structure or ground state is in some doubt; see the notes after the results.", "values": {"refractive_index_at_long_wavelengths": 1.79, "electronic_permittivity": 3.21, "refractive_index_at_589_nm": 1.85, "refractive_index_at_589_nm_by_polarisation": {"along a": 1.83, "along b": 1.84, "along c": 1.87}, "birefringence_at_long_wavelengths": 0.036, "birefringence_at_589_nm": 0.043, "abbe_number": 18, "onset_of_direct_absorption_at_1_per_μm_eV": 3.7, "onset_above_band_gap_eV": 0.06, "onset_of_direct_absorption_at_10_per_μm_eV": 4.03, "direct_absorption_at_589_nm_per_μm": 0, "efficiency_of_an_ideal_solar_cell_0.5_μm_thick_by_direct_absorption_percent": 0.6}, "structure": {"cell": {"a": 6.635, "b": 9.184, "c": 6.959}, "sites": [["Cs", "2a", 0, 0, 0], ["Cs", "4d", 0, 0.2377, 0.4876], ["Bi", "2b", 0, 0.5, 0.0317], ["O", "4c", 0.256, 0, 0.6989], ["O", "4d", 0, 0.3174, 0.8751]], "relaxed_in": "r²SCAN+rVV10", "starting_structure": "a calculated one from the Open Quantum Materials Database"}, "ground_state": {"method": "r²SCAN+rVV10", "program": "dft", "energy_above_hull_meV_per_atom": 62, "magnetic_order": "none"}, "notes_on_the_results": {"notes": ["Every transition is moved up by 1.08 eV, which makes the least direct gap 3.64 eV, as in HSE06. That is also its band gap.", "The transition across r²SCAN+rVV10's least direct gap, at Γ, is weak: its Kane energy 2|p|²/m is 0.33 eV, as a mean over polarisations (0.99 along a, 0.00 along b and 0.00 along c). That is summed over the 2 transitions within about 0.03 eV of the lowest. The first transition at that point whose mean Kane energy is 1 eV or more lies 0.10 eV higher.", "The polarisations' onsets lie close together: their spread, from where one reaches 1 per μm to where all do, is 0.06 eV.", "Up to 11 eV, the mean ε₂, smoothed by 0.1 eV, has peaks of 5.4 at 4.4 eV, 4.3 at 6.5 eV and 2.5 at 8.2 eV.", "The remaining notes are on the crystal's structure and ground state.", "The crystal lies 62 meV per atom above another structure of this formula, one built by analogy with a form of K₃BiO₄, in space group P-1."]}, "run_times": {"this_property": ["HSE06 single point with band energies (8 atoms, 48 k-points, bands at 3 k-points): 20 s on 16 vCPUs (Intel Xeon).", "r²SCAN+rVV10 single point with independent-particle optics (8 atoms, 72 k-points, 36-point k-mesh for the optics, 72 bands, k·p interpolation between the k-points): 72 s on 4 vCPUs (Intel Xeon).", "r²SCAN+rVV10 single point with independent-particle optics (8 atoms, 72 k-points, 1 k-point for the optics, 18 empty bands): 46 s on 4 vCPUs (Intel Xeon).", "Together these used 13 vCPU-minutes."]}}